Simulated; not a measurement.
{"formula": "CrSi2", "space_group": "P6_222", "property": "point defect", "of": {"defect": "Ga on Si's site"}, "method": {"name": "DD-RSH-CAM supercell at one k-point, with the atoms held where r²SCAN left them after a search in PBEsol, and corrected for its size", "program": "VASP 6.6.1, with our DFT code for the band gap and the permittivities, and pydefect 0.10.1 for the correction", "known_error": "Four deep acceptors' levels were 0.4 to 1.2 eV deeper than measured."}, "notes": ["Charges from +1 to −1 were calculated, in a supercell of 72 atoms whose images lie 9.9 Å apart. There, at one mean-value k-point, away from Γ, VASP relaxed six defect structures with PBEsol, and then, with r²SCAN, the best at each charge that the defect held. A relaxation stops, often at its first step in the second functional, once it is predicted to gain under 4 meV more in the first or 8 meV in the second, and that gain is counted. One that runs out of steps may have up to 50 meV left. The size correction (after Kumagai and Oba) uses a static permittivity of 49 to 56 by axis.", "The remaining notes are on the crystal's structure and ground state.", "A real form can lie above another if it is made at high pressure or temperature. DFT can also misrank two forms, as r²SCAN puts rutile above anatase, and hcp Co above bcc.", "r²SCAN puts the magnetic metals Cr, Fe and Co too low in energy beside many of their compounds, so one that has been made can seem unstable, most of all where that element is among its competing phases.", "In an intermetallic compound, boride, carbide or silicide of a transition metal, the gap in r²SCAN can be too wide as well as too narrow."], "caution": "Some of these results are doubtful; see the notes after them.", "values": {"stable_charges": null, "transition_levels": null}, "structure": {"cell": {"a": 4.365, "c": 6.314}, "sites": [["Cr", "3c", 0.5, 0, 0], ["Si", "6i", 0.1662, 0.3324, 0]], "relaxed_in": "r²SCAN", "starting_structure": "a measured one from the Crystallography Open Database"}, "ground_state": {"method": "r²SCAN", "program": "our DFT code", "energy_above_hull_meV_per_atom": 21, "magnetic_order": "none"}, "notes_on_the_results": {"notes": ["VASP then ran DD-RSH-CAM on two of the defect's structures and on the perfect cell, with the atoms held. Those are the states that were stable in r²SCAN or might become so, and the hybrid hasn't tested any other charge. The valence-band top is the perfect cell's highest level, moved by r²SCAN's step from its k-point to the true top, and the gap of 1.3 eV is DD-RSH-CAM's by our DFT code. DD-RSH-CAM's share of exact exchange falls from 100% at short range to 4% at long range, which is the inverse of the crystal's electronic permittivity, and is half way between at 0.3 Å. Where a band edge is made of d levels whose shell isn't full, DD-RSH-CAM's gap can be far too wide: by 1 to 3 eV in the monoxides from MnO to NiO (Liu et al., 2020, J. Phys.: Condens. Matter 32, 015502). In our tests it is 0.7 eV too wide in TiO₂, whose shell is empty, and in LiCoO₂, whose cobalt has no moment, it is 6.5 eV where HSE06 gives 4.2.", "Its levels in DD-RSH-CAM aren't settled, since not every run finished soundly.", "Counting from the valence-band top, the study from r²SCAN's energies, in HSE06's gap of 1.4 eV, has (0/−1) not settled.", "These further numbers aren't settled. DD-RSH-CAM has only a state at a charge of −1, and so no level.", "The remaining notes are on the crystal's structure and ground state.", "The crystal lies 21 meV per atom above another structure of this formula, one from the Materials Project in space group I4/mmm."]}, "run_times": {"this_property": ["Our DFT code, r²SCAN DFPT permittivity and Born charges with their ground state (9 atoms, 486 k-points, 486-point k-mesh for the density and further k-points of its own for the field's response): 17 s on 16 vCPUs (Intel Xeon).", "Our DFT code, RPA@r²SCAN dielectric matrix at one q-point with its ground state (9 atoms, 2×2×2 k-mesh, 935 empty bands, 150 eV screening cutoff): 10 s on 16 vCPUs (Intel Xeon).", "Our DFT code, DD-RSH-CAM single point (9 atoms, 180 k-points): 19 s on 16 vCPUs (AMD EPYC).", "Our DFT code, DD-RSH-CAM's screened stand-in single point with band energies (9 atoms, 180 k-points, bands at 2 k-points): 36 s on 16 vCPUs (AMD EPYC).", "Our DFT code, r²SCAN single point (9 atoms, 108 k-points): 5 s on 4 vCPUs (AMD EPYC).", "Our DFT code, HSE06 single point with band energies (9 atoms, 180 k-points, bands at 2 k-points): 39 s on 16 vCPUs (AMD EPYC).", "Our DFT code, r²SCAN single point with band energies (9 atoms, 245 k-points, bands at 4 k-points): 5 s on 4 vCPUs (AMD EPYC).", "Our DFT code, r²SCAN DFPT Γ-point phonons, permittivity and Born charges with their ground state (9 atoms, 486 k-points, 486-point k-mesh for the density and further k-points of its own for the field's response): 30 s on 16 vCPUs (AMD EPYC).", "pydefect, finite-size charge corrections, 6 runs: 2 to 3 s each on 4 vCPUs (AMD EPYC), summing to 15 s.", "Its runs, timed or not, include those on the perfect crystal, and the semilocal search for the defect's structures."]}}